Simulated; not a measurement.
{"formula": "Na2NpS3", "space_group": "C2/m", "property": "Mössbauer parameters", "of": {"nucleus": "237Np"}, "method": {"name": "r²SCAN", "program": "dft", "known_error": "In our tests its isomer shifts missed 6 measured ones by 6 mm/s on average, of a range of 92."}, "notes": ["The parameters are for atoms at rest. They are calculated with harder PAW data than usual. Velocities are for the γ ray of 59.54 keV. The coupling is eQVzz, for the ground level's tabulated quadrupole moment Q of +3886 mb (Stone, IAEA, INDC(NDS)-0833, 2021).", "The isomer shift is against NpAl₂, from the density at the nucleus by a straight line that is fitted to the measured shifts of 6 sites. So few sites, of which only one is in a metal, make the known error itself unsure. The one of Np(VI) was missed by 16 mm/s when it was left out of the fit. We haven't compared this nucleus's calculated couplings with measured ones.", "Spin–orbit coupling is left out, which can move the gradients at and beside Np. In our tests it moved some heavy elements' by next to nothing, and Bi's in Bi₂Se₃ by over half.", "The gradients are those of the magnetic state, whose order, uneven filling of the orbitals or slight distortion can give a site a gradient or an asymmetry that the structure's symmetry forbids.", "The remaining notes are on the crystal's structure and ground state.", "A partly filled 5f shell has several states in r²SCAN, and a calculation can end in one that is up to 0.1 eV per atom above the lowest, with another gap and another ranking of the magnetic orders.", "The ground state's moments on neptunium are the spins alone, without the orbital moments that spin–orbit coupling brings. The real moments on neptunium, and their order, may be quite different, or they may vanish.", "r²SCAN puts the filled 5f levels of neptunium too high and the empty ones too low, so the real gap may be much wider than r²SCAN's.", "With spin–orbit coupling a gap in r²SCAN is usually too narrow, so it needn't be nearer the real one than the gap without.", "r²SCAN can choose the wrong magnetic order, or give one to a crystal that really has none."], "structure": {"cell": {"a": 6.984, "b": 12.092, "c": 6.975, "beta": 109.63}, "sites": [["Na", "2a", 0, 0, 0], ["Na", "2d", 0, 0.5, 0.5], ["Na", "4g", 0, 0.3402, 0], ["Np", "4h", 0, 0.1673, 0.5], ["S", "4i", 0.2218, 0, 0.7306], ["S", "8j", 0.2448, 0.1781, 0.2711]], "relaxed_in": "r²SCAN", "starting_structure": "a calculated one from the Alexandria database"}, "values": {"sites": {"Np": {"isomer_shift_mm_per_s": -4, "quadrupole_coupling_mm_per_s": null}}}, "ground_state": {"method": "r²SCAN", "program": "dft", "energy_above_hull_meV_per_atom": 0, "magnetic_order": "antiferromagnetic"}, "notes_on_the_results": {"notes": ["At Np the calculation gives a quadrupole coupling eQVzz of −14.45 mm/s, from Vzz = −7.39 at 56° to its shortest bond (to S) and η = 0.30, with Vzz in 10²¹ V/m².", "No quadrupole coupling is given as a value, since the f shell may be partly filled, and this calculation can't be relied on for which of its orbitals are filled.", "No hyperfine field is given, since at Np it usually comes mostly from the 5f electrons' orbital moment, which needs spin–orbit coupling."]}, "run_times": {"this_property": ["r²SCAN single point with electric field gradients (24 atoms, 75 k-points, spin-polarised, 800 eV cutoff): 68 s on 16 vCPUs (AMD EPYC)."]}}